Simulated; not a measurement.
{"formula": "RbPuCl6", "space_group": "P-31c", "property": "magnetic ground state among collinear orders", "method": {"name": "r²SCAN+rVV10", "program": "dft", "known_error": "On compounds of Ce, Yb and the actinides in our tests, it told rightly whether a magnet has a net moment or is an antiferromagnet in 29 of 41, and gave moments to 30 of 43 that have no magnetic order."}, "notes": ["The moments are spins alone, and a site's is that within a sphere whose radius is about 0.4 of its atom's shortest bond.", "The values with spin–orbit coupling rest on a further run, with no atom moved and the spins started along c. All the others leave it out. A small change in an actinide's spin doesn't show that the coupling matters little.", "A partly filled 5f shell has several states in r²SCAN, and a calculation can end in one that is up to 0.1 eV per atom above the lowest, with another gap and another ranking of the magnetic orders.", "The moments on plutonium are the spins alone, without the orbital moment, which opposes the spin and is usually as large or larger. The real moments on plutonium, and their order, may be quite different, or they may vanish.", "r²SCAN puts the filled 5f levels of plutonium too high and the empty ones too low, so the real gap may be much wider than r²SCAN's, as it was by 1.5 to 2 eV in our tests of three dioxides."], "caution": "Some of these results are doubtful; see the notes after them.", "structure": {"cell": {"a": 6.833, "c": 12.62}, "sites": [["Rb", "2c", "1/3", "2/3", 0.25], ["Pu", "2b", 0, 0, 0], ["Cl", "12i", 0.0806, 0.3332, 0.6139]], "relaxed_in": "r²SCAN+rVV10", "starting_structure": "a calculated one from the Alexandria database"}, "values": {"magnetic_order": "antiferromagnetic", "kind_of_order_is_decided_in_this_method": true, "net_moment_μB_per_formula_unit": 0.0, "site_moments_μB": {"Pu": [3.16, -3.16], "Cl": [0.05, -0.05]}, "with_spin_orbit": {"sizes_of_spin_moments_μB": {"Pu": 2.94}}, "without_it_on_the_same_k_points": {"sizes_of_spin_moments_μB": {"Pu": 3.16}}, "list_of_orders": [{"order": "the ground state's order (spins opposed in all of the Pu–Pu pairs at 6.31 Å and 2/3 at 6.83 Å)", "energy_meV_per_magnetic_atom": -1.0}, {"order": "spins opposed in half of the Pu–Pu pairs at 6.31 Å and 2/3 at 6.83 Å", "energy_meV_per_magnetic_atom": -0.7}, {"order": "spins opposed in half of the Pu–Pu pairs at 6.31 Å and 1/3 at 6.83 Å", "energy_meV_per_magnetic_atom": -0.6}, {"order": "spins opposed in half of the Pu–Pu pairs at 6.31 Å and none at 6.83 Å", "energy_meV_per_magnetic_atom": -0.5}, {"order": "parallel spins", "energy_meV_per_magnetic_atom": 0}]}, "ground_state": {"method": "r²SCAN+rVV10", "program": "dft", "energy_above_hull_meV_per_atom": 60}, "notes_on_the_results": {"notes": ["By their coarse meshes of k-points, the list's energies can be several meV off.", "Spins are opposed in all of the Pu–Pu pairs at 6.31 Å and in 2/3 at 6.83 Å. The spins form alternating (102) layers, 4.3 Å apart. With its spins parallel, the net moment is 3.00 μB per formula unit, which counts the spin outside the spheres too.", "This is the lowest state found from seven collinear starts. The list's distances and energies, per Pu, are from rougher runs with fewer k-points, on the structure relaxed from parallel spins. With the full k-points, and relaxed only where that promised a gain, this state lies 0.8 meV per Pu below parallel spins. Relaxing this order promised next to no gain, so its structure is the one to which the parallel start relaxed. The list leaves out further states, from −0.3 up."]}}